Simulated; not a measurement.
{"formula": "Ti2CrFeIr2Al2", "space_group": "P-4m2", "property": "Bader charges", "method": {"name": "r²SCAN, with Bader's analysis of the density", "program": "our DFT code", "known_error": "In our tests on over 100 crystals, our DFT code's and VASP's mean charges of an element differed by 0.01 e in the median, and by about 0.3 e at most, in perchlorates, where our DFT code's match a calculation with all the electrons."}, "notes": ["Sites are numbered by element in the order of the structure's list, and are given only where an element's atoms differ by 0.05 e or more.", "A Bader charge is not an oxidation state: in a salt it's usually smaller, and in an alloy it also counts how the atoms share the space.", "Our own script averages the atoms' charges, and gives any maximum of the density on a bond between two like atoms of a non-metal or metalloid to those atoms.", "Electrons between the atoms, as in an electride, count as an atom's unless the density has a maximum there.", "The values leave out spin–orbit coupling.", "The remaining notes are on the crystal's structure and ground state.", "r²SCAN puts the magnetic metals Cr, Fe and Co too low in energy beside many of their compounds, so one that has been made can seem unstable, most of all where that element is among its competing phases.", "r²SCAN can give a metal moments that are too large, or that the real one lacks, and can choose the wrong order."], "structure": {"cell": {"a": 4.274, "c": 6.083}, "sites": [["Ti", "2g", 0, 0.5, 0.2623], ["Cr", "1a", 0, 0, 0], ["Fe", "1c", 0.5, 0.5, 0.5], ["Ir", "1b", 0.5, 0.5, 0], ["Ir", "1d", 0, 0, 0.5], ["Al", "2g", 0, 0.5, 0.7413]], "relaxed_in": "r²SCAN", "starting_structure": "a calculated one from the Open Quantum Materials Database"}, "values": {"mean_charges_e": {"Ti": 1.43, "Cr": 0.27, "Fe": -0.55, "Ir": -3.12, "Al": 1.83}, "charges_of_unlike_sites_e": {"Ir1": -3.09, "Ir2": -3.15}, "mean_basin_volumes_Å3": {"Ti": 9.1, "Cr": 12.9, "Fe": 14.1, "Ir": 26.8, "Al": 6.1}}, "ground_state": {"method": "r²SCAN", "program": "our DFT code", "energy_above_hull_meV_per_atom": 12, "magnetic_order": "antiferromagnetic"}, "run_times": {"this_property": ["Our DFT code, r²SCAN single point with Bader charges (32 atoms, 256 k-points, spin-polarised): 3.9 min on 16 vCPUs (AMD EPYC)."]}}